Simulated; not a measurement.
{"material": "amorphous Al₀.₅Hf₀.₅O₁.₅N₀.₁₇ on 4H-SiC", "family": "amorphous insulators on GaN and silicon carbide", "design": {"channel": "4H-SiC", "host": "Al", "guest": "Hf", "share": 0.5, "nitrogen": 0.1}, "what": "one periodic stack of amorphous Al₀.₅Hf₀.₅O₁.₅N₀.₁₇ and 4H-SiC(0001), with two interfaces", "formula": "Al20Hf20C120H24N8O70Si120", "method": "Quenched from the melt with the learned potential PET-MAD, and partly relaxed in r²SCAN with the channel's inner planes held. The barriers use this stack's line-up, HSE06 edges for the channel, and dielectric-dependent PBE0 edges for the vibrating glass. The channel is two mirrored halves, whose backs are capped with hydrogen and face each other across a gap.", "check_against_measurements": {"summary": "Barriers for holes were compared with 18 photoemission values from three groups, mostly of simple oxides on GaN. A change of insulator within one group's values was 0.63 eV off, against 1.03 eV for predicting no change, but among the metal oxides alone it was hardly better than predicting no change. Barriers for electrons failed the same check (1.6 eV off, no better than no change), and oxynitrides, the interface's own dipole and the other properties are unchecked.", "properties": {"barrier for holes": {"bar": "missed, with an error in a change of 0.63 eV, where 0.5 was allowed and predicting no change gives 1.03", "least_change_taken_as_resolved": "0.65 eV"}}, "failed": {"barrier for electrons": "an error in a change of 1.63 eV, against a bar of 0.50 and 1.60 for predicting no change"}}, "known_limit": "Against 12 measured cases on GaN and SiC, ten of this method's conduction edges were within about 0.8 eV, as often high as low. MgO's was about 3 eV too low, and that of an oxide of Al and Ti 1.5 eV too high. So a change in the barrier for electrons between insulators was no better than predicting none.", "caveats": ["By our own rule, a cell is partly crystallised if its cations' strongest Bragg peak is over half a perfect crystal's. Glassy ones have 0.15 to 0.4 of it, and some lie between.", "The hybrid's gaps of these glasses can miss those of real films by about 2 eV either way. Silica's is 9.9 eV against a measured 8.9 (Afanas'ev and Stesmans, 2000), and MgO's barriers on GaN are 2.3 eV for holes and 0.1 for electrons, against a measured 1.2 and 2.8 (Supardan and colleagues, 2019)."], "against_photoemission": "This very pair wasn't compared. In the check's Al₂Hf₂O₇ on 4H-SiC, the insulator's conduction edge over the channel's valence edge is 0.24 eV below one group's measured value, and the barrier for holes is 1.01 eV above one group's measured value. Nitrogen moves the valence edge, and this design may miss by another amount.", "quench_ps": 13.8, "partly_crystallised": false, "strongest_bragg_peak_of_the_cations": 0.277, "barriers_ev": {"electrons": 1.253, "holes": 1.354}, "r2scan_gap_at_one_k_point_ev": 2.693, "largest_force_left_ev_angstrom": 0.076, "structure_from_learned_potential": {"lattice_angstrom": [[9.228, 5.328, 0.0], [-9.228, 5.328, 0.0], [0.0, 0.0, 43.537]], "sites_fractional": [["Si", 0.9994, 0.5047, 0.629], ["Si", 0.1635, 0.8381, 0.6285], ["Si", 0.0003, 0.0028, 0.628], ["Si", 0.1688, 0.3437, 0.6287], ["Si", 0.3316, 0.6801, 0.63], ["Si", 0.3335, 0.1756, 0.6314], ["Si", 0.4988, 0.5082, 0.6283], ["Si", 0.6672, 0.8429, 0.6293], ["Si", 0.5017, 0.0074, 0.6308], ["Si", 0.6663, 0.3386, 0.6313], ["Si", 0.8328, 0.6719, 0.6281], ["Si", 0.8358, 0.1727, 0.6301], ["C", 0.1639, 0.672, 0.6144], ["C", 0.3335, 0.0071, 0.6167], ["C", 0.1675, 0.1738, 0.6157], ["C", 0.3333, 0.5095, 0.6148], ["C", 0.5003, 0.8413, 0.615], ["C", 0.5003, 0.3394, 0.6161], ["C", 0.6663, 0.673, 0.6146], ["C", 0.835, 0.0068, 0.6147], ["C", 0.6685, 0.1729, 0.6162], ["C", 0.8321, 0.5033, 0.6156], ["C", 0.9991, 0.8372, 0.6137], ["C", 0.0002, 0.3385, 0.6151], ["Si", 0.1662, 0.6674, 0.5714], ["Si", 0.3336, 0.0014, 0.5723], ["Si", 0.1671, 0.1681, 0.5718], ["Si", 0.3334, 0.5019, 0.5715], ["Si", 0.4999, 0.8347, 0.5718], ["Si", 0.5, 0.334, 0.5721], ["Si", 0.6664, 0.6677, 0.5714], ["Si", 0.8334, 0.0012, 0.5715], ["Si", 0.667, 0.1675, 0.5722], ["Si", 0.8328, 0.5001, 0.5718], ["Si", 0.9998, 0.8336, 0.5709], ["Si", 0.9999, 0.3339, 0.5715], ["C", 0.1667, 0.5, 0.5573], ["C", 0.3333, 0.8333, 0.5573], ["C", 0.1667, 1.0, 0.5573], ["C", 0.3333, 0.3333, 0.5573], ["C", 0.5, 0.6667, 0.5573], ["C", 0.5, 0.1667, 0.5573], ["C", 0.6667, 0.5, 0.5573], ["C", 0.8333, 0.8333, 0.5573], ["C", 0.6667, 1.0, 0.5573], ["C", 0.8333, 0.3333, 0.5573], ["C", 0.0, 0.6667, 0.5573], ["C", 0.0, 0.1667, 0.5573], ["Si", 0.1667, 0.5, 0.5138], ["Si", 0.3333, 0.8333, 0.5138], ["Si", 0.1667, 1.0, 0.5138], ["Si", 0.3333, 0.3333, 0.5138], ["Si", 0.5, 0.6667, 0.5138], ["Si", 0.5, 0.1667, 0.5138], ["Si", 0.6667, 0.5, 0.5138], ["Si", 0.8333, 0.8333, 0.5138], ["Si", 0.6667, 1.0, 0.5138], ["Si", 0.8333, 0.3333, 0.5138], ["Si", 0.0, 0.6667, 0.5138], ["Si", 0.0, 0.1667, 0.5138], ["C", 0.1667, 0.6667, 0.4993], ["C", 0.3333, 0.0, 0.4993], ["C", 0.1667, 0.1667, 0.4993], ["C", 0.3333, 0.5, 0.4993], ["C", 0.5, 0.8333, 0.4993], ["C", 0.5, 0.3333, 0.4993], ["C", 0.6667, 0.6667, 0.4993], ["C", 0.8333, 0.0, 0.4993], ["C", 0.6667, 0.1667, 0.4993], ["C", 0.8333, 0.5, 0.4993], ["C", 0.0, 0.8333, 0.4993], ["C", 0.0, 0.3333, 0.4993], ["Si", 0.1667, 0.6667, 0.4559], ["Si", 0.3333, 0.0, 0.4559], ["Si", 0.1667, 0.1667, 0.4559], ["Si", 0.3333, 0.5, 0.4559], ["Si", 0.5, 0.8333, 0.4559], ["Si", 0.5, 0.3333, 0.4559], ["Si", 0.6667, 0.6667, 0.4559], ["Si", 0.8333, 0.0, 0.4559], ["Si", 0.6667, 0.1667, 0.4559], ["Si", 0.8333, 0.5, 0.4559], ["Si", 0.0, 0.8333, 0.4559], ["Si", 0.0, 0.3333, 0.4559], ["C", 1.0, 0.5, 0.4416], ["C", 0.1667, 0.8333, 0.4416], ["C", 0.0, 0.0, 0.4416], ["C", 0.1667, 0.3333, 0.4416], ["C", 0.3333, 0.6667, 0.4416], ["C", 0.3333, 0.1667, 0.4416], ["C", 0.5, 0.5, 0.4416], ["C", 0.6667, 0.8333, 0.4416], ["C", 0.5, 1.0, 0.4416], ["C", 0.6667, 0.3333, 0.4416], ["C", 0.8333, 0.6667, 0.4416], ["C", 0.8333, 0.1667, 0.4416], ["Si", 1.0, 0.5, 0.3981], ["Si", 0.1667, 0.8333, 0.3981], ["Si", 0.0, 0.0, 0.3981], ["Si", 0.1667, 0.3333, 0.3981], ["Si", 0.3333, 0.6667, 0.3981], ["Si", 0.3333, 0.1667, 0.3981], ["Si", 0.5, 0.5, 0.3981], ["Si", 0.6667, 0.8333, 0.3981], ["Si", 0.5, 1.0, 0.3981], ["Si", 0.6667, 0.3333, 0.3981], ["Si", 0.8333, 0.6667, 0.3981], ["Si", 0.8333, 0.1667, 0.3981], ["C", 0.1667, 0.6667, 0.3836], ["C", 0.3333, 0.0, 0.3836], ["C", 0.1667, 0.1667, 0.3836], ["C", 0.3333, 0.5, 0.3836], ["C", 0.5, 0.8333, 0.3836], ["C", 0.5, 0.3333, 0.3836], ["C", 0.6667, 0.6667, 0.3836], ["C", 0.8333, 0.0, 0.3836], ["C", 0.6667, 0.1667, 0.3836], ["C", 0.8333, 0.5, 0.3836], ["C", 0.0, 0.8333, 0.3836], ["C", 0.0, 0.3333, 0.3836], ["H", 0.1667, 0.6667, 0.3591], ["H", 0.3333, 0.0, 0.3591], ["H", 0.1667, 0.1667, 0.3591], ["H", 0.3333, 0.5, 0.3591], ["H", 0.5, 0.8333, 0.3591], ["H", 0.5, 0.3333, 0.3591], ["H", 0.6667, 0.6667, 0.3591], ["H", 0.8333, 0.0, 0.3591], ["H", 0.6667, 0.1667, 0.3591], ["H", 0.8333, 0.5, 0.3591], ["H", 0.0, 0.8333, 0.3591], ["H", 0.0, 0.3333, 0.3591], ["Si", 0.0008, 0.4991, 0.999], ["Si", 0.1671, 0.8271, 0.9977], ["Si", 0.9976, 0.9947, 0.0009], ["Si", 0.1632, 0.3274, 0.9993], ["Si", 0.3351, 0.6652, 0.9999], ["Si", 0.3315, 0.1617, 0.9993], ["Si", 0.4977, 0.4936, 0.998], ["Si", 0.6624, 0.8282, 0.0008], ["Si", 0.5009, 0.9997, 0.0001], ["Si", 0.6675, 0.33, 0.9999], ["Si", 0.8316, 0.662, 0.0014], ["Si", 0.8333, 0.168, 0.9991], ["C", 0.168, 0.664, 0.0143], ["C", 0.3318, 0.9959, 0.0135], ["C", 0.1646, 0.1625, 0.0141], ["C", 0.332, 0.4955, 0.0129], ["C", 0.4997, 0.8319, 0.0144], ["C", 0.4991, 0.3292, 0.0134], ["C", 0.6639, 0.6621, 0.0143], ["C", 0.8312, 0.9979, 0.0135], ["C", 0.6673, 0.1651, 0.0146], ["C", 0.8327, 0.4972, 0.0145], ["C", 0.0002, 0.8295, 0.0139], ["C", 0.9998, 0.3313, 0.014], ["Si", 0.167, 0.6663, 0.0575], ["Si", 0.3329, 0.9991, 0.0573], ["Si", 0.1663, 0.1661, 0.0578], ["Si", 0.3328, 0.499, 0.0572], ["Si", 0.4998, 0.8332, 0.058], ["Si", 0.4999, 0.3327, 0.0573], ["Si", 0.6658, 0.6654, 0.0579], ["Si", 0.8329, 0.0, 0.0577], ["Si", 0.667, 0.1667, 0.0579], ["Si", 0.8333, 0.4995, 0.0579], ["Si", 0.0006, 0.8327, 0.0577], ["Si", 0.0001, 0.3332, 0.0575], ["C", 0.1667, 0.5, 0.0722], ["C", 0.3333, 0.8333, 0.0722], ["C", 0.1667, 1.0, 0.0722], ["C", 0.3333, 0.3333, 0.0722], ["C", 0.5, 0.6667, 0.0722], ["C", 0.5, 0.1667, 0.0722], ["C", 0.6667, 0.5, 0.0722], ["C", 0.8333, 0.8333, 0.0722], ["C", 0.6667, 1.0, 0.0722], ["C", 0.8333, 0.3333, 0.0722], ["C", 0.0, 0.6667, 0.0722], ["C", 0.0, 0.1667, 0.0722], ["Si", 0.1667, 0.5, 0.1157], ["Si", 0.3333, 0.8333, 0.1157], ["Si", 0.1667, 1.0, 0.1157], ["Si", 0.3333, 0.3333, 0.1157], ["Si", 0.5, 0.6667, 0.1157], ["Si", 0.5, 0.1667, 0.1157], ["Si", 0.6667, 0.5, 0.1157], ["Si", 0.8333, 0.8333, 0.1157], ["Si", 0.6667, 1.0, 0.1157], ["Si", 0.8333, 0.3333, 0.1157], ["Si", 0.0, 0.6667, 0.1157], ["Si", 0.0, 0.1667, 0.1157], ["C", 0.1667, 0.6667, 0.1302], ["C", 0.3333, 0.0, 0.1302], ["C", 0.1667, 0.1667, 0.1302], ["C", 0.3333, 0.5, 0.1302], ["C", 0.5, 0.8333, 0.1302], ["C", 0.5, 0.3333, 0.1302], ["C", 0.6667, 0.6667, 0.1302], ["C", 0.8333, 0.0, 0.1302], ["C", 0.6667, 0.1667, 0.1302], ["C", 0.8333, 0.5, 0.1302], ["C", 0.0, 0.8333, 0.1302], ["C", 0.0, 0.3333, 0.1302], ["Si", 0.1667, 0.6667, 0.1735], ["Si", 0.3333, 0.0, 0.1735], ["Si", 0.1667, 0.1667, 0.1735], ["Si", 0.3333, 0.5, 0.1735], ["Si", 0.5, 0.8333, 0.1735], ["Si", 0.5, 0.3333, 0.1735], ["Si", 0.6667, 0.6667, 0.1735], ["Si", 0.8333, 0.0, 0.1735], ["Si", 0.6667, 0.1667, 0.1735], ["Si", 0.8333, 0.5, 0.1735], ["Si", 0.0, 0.8333, 0.1735], ["Si", 0.0, 0.3333, 0.1735], ["C", 1.0, 0.5, 0.1878], ["C", 0.1667, 0.8333, 0.1878], ["C", 0.0, 0.0, 0.1878], ["C", 0.1667, 0.3333, 0.1878], ["C", 0.3333, 0.6667, 0.1878], ["C", 0.3333, 0.1667, 0.1878], ["C", 0.5, 0.5, 0.1878], ["C", 0.6667, 0.8333, 0.1878], ["C", 0.5, 1.0, 0.1878], ["C", 0.6667, 0.3333, 0.1878], ["C", 0.8333, 0.6667, 0.1878], ["C", 0.8333, 0.1667, 0.1878], ["Si", 1.0, 0.5, 0.2313], ["Si", 0.1667, 0.8333, 0.2313], ["Si", 0.0, 0.0, 0.2313], ["Si", 0.1667, 0.3333, 0.2313], ["Si", 0.3333, 0.6667, 0.2313], ["Si", 0.3333, 0.1667, 0.2313], ["Si", 0.5, 0.5, 0.2313], ["Si", 0.6667, 0.8333, 0.2313], ["Si", 0.5, 1.0, 0.2313], ["Si", 0.6667, 0.3333, 0.2313], ["Si", 0.8333, 0.6667, 0.2313], ["Si", 0.8333, 0.1667, 0.2313], ["C", 0.1667, 0.6667, 0.2458], ["C", 0.3333, 0.0, 0.2458], ["C", 0.1667, 0.1667, 0.2458], ["C", 0.3333, 0.5, 0.2458], ["C", 0.5, 0.8333, 0.2458], ["C", 0.5, 0.3333, 0.2458], ["C", 0.6667, 0.6667, 0.2458], ["C", 0.8333, 0.0, 0.2458], ["C", 0.6667, 0.1667, 0.2458], ["C", 0.8333, 0.5, 0.2458], ["C", 0.0, 0.8333, 0.2458], ["C", 0.0, 0.3333, 0.2458], ["H", 0.1667, 0.6667, 0.2704], ["H", 0.3333, 0.0, 0.2704], ["H", 0.1667, 0.1667, 0.2704], ["H", 0.3333, 0.5, 0.2704], ["H", 0.5, 0.8333, 0.2704], ["H", 0.5, 0.3333, 0.2704], ["H", 0.6667, 0.6667, 0.2704], ["H", 0.8333, 0.0, 0.2704], ["H", 0.6667, 0.1667, 0.2704], ["H", 0.8333, 0.5, 0.2704], ["H", 0.0, 0.8333, 0.2704], ["H", 0.0, 0.3333, 0.2704], ["O", 0.9588, 0.4674, 0.8565], ["O", 0.1626, 0.7498, 0.8709], ["Al", 0.7527, 0.2561, 0.7602], ["O", 0.8506, 0.8437, 0.9083], ["Hf", 0.6523, 0.141, 0.9303], ["O", 0.7555, 0.4056, 0.7373], ["O", 0.9405, 0.6091, 0.9093], ["Al", 0.0145, 0.2284, 0.7723], ["O", 0.7172, 0.9741, 0.7219], ["O", 0.6781, 0.6207, 0.7364], ["Hf", 0.0078, 0.3335, 0.9305], ["N", 0.3205, 0.6917, 0.6692], ["O", 0.5063, 0.2364, 0.8103], ["O", 0.0143, 0.7085, 0.7145], ["Hf", 0.2988, 0.4531, 0.8199], ["O", 0.6043, 0.9869, 0.8127], ["O", 0.486, 0.6739, 0.7115], ["O", 0.0179, 0.1642, 0.7069], ["N", 0.0013, 0.5063, 0.96], ["Al", 0.8151, 0.983, 0.8906], ["Al", 0.0251, 0.863, 0.6937], ["O", 0.5429, 0.1095, 0.8897], ["O", 0.356, 0.8188, 0.916], ["Hf", 0.4941, 0.4705, 0.9153], ["Hf", 0.6018, 0.1508, 0.8387], ["O", 0.7845, 0.5971, 0.7967], ["Al", 0.7681, 0.9943, 0.8286], ["O", 0.8252, 0.3271, 0.9111], ["O", 0.3296, 0.8387, 0.7262], ["Hf", 0.0083, 0.3442, 0.7001], ["O", 0.7799, 0.2964, 0.7996], ["O", 0.8092, 0.1669, 0.8469], ["O", 0.3801, 0.0138, 0.8417], ["O", 0.8621, 0.6832, 0.8532], ["Al", 0.4936, 0.8086, 0.8002], ["O", 0.8365, 0.1825, 0.961], ["O", 0.1666, 0.8111, 0.9605], ["Al", 0.141, 0.6768, 0.6885], ["O", 0.0665, 0.3345, 0.8066], ["N", 0.9542, 0.8491, 0.7686], ["Hf", 0.5833, 0.2753, 0.7115], ["O", 0.8294, 0.6782, 0.6658], ["O", 0.6611, 0.8144, 0.9623], ["O", 0.5553, 0.7536, 0.7669], ["Al", 0.1354, 0.5683, 0.8729], ["O", 0.0305, 0.6071, 0.7749], ["Al", 0.5053, 0.7928, 0.9309], ["O", 0.3154, 0.1559, 0.962], ["O", 0.4307, 0.6821, 0.8297], ["Hf", 0.7727, 0.8818, 0.7588], ["O", 0.8546, 0.178, 0.6684], ["Hf", 0.9894, 0.7847, 0.8871], ["Hf", 0.6171, 0.4543, 0.8219], ["Al", 0.1899, 0.6719, 0.9415], ["O", 0.6832, 0.3339, 0.962], ["O", 0.2743, 0.2502, 0.8314], ["O", 0.1828, 0.3678, 0.6671], ["Hf", 0.2323, 0.2175, 0.7062], ["O", 0.6763, 0.975, 0.9174], ["O", 0.3307, 0.1904, 0.6689], ["Al", 0.3117, 0.1026, 0.8154], ["O", 0.6699, 0.8809, 0.8625], ["N", 0.6774, 0.8605, 0.6685], ["O", 0.8246, 0.6618, 0.9623], ["Hf", 0.1644, 0.1396, 0.9325], ["N", 0.004, 0.1597, 0.9033], ["O", 0.9249, 0.9974, 0.8516], ["O", 0.2868, 0.5341, 0.7752], ["O", 0.5165, 0.0101, 0.9627], ["Al", 0.8531, 0.0106, 0.6902], ["O", 0.2801, 0.4223, 0.7187], ["Al", 0.1256, 0.0096, 0.7584], ["O", 0.4705, 0.4586, 0.7914], ["Hf", 0.3288, 0.9456, 0.8857], ["O", 0.1622, 0.0077, 0.7182], ["O", 0.1475, 0.5306, 0.9119], ["O", 0.6624, 0.3367, 0.6688], ["O", 0.8658, 0.8627, 0.7115], ["O", 0.9833, 0.9775, 0.9622], ["Al", 0.3419, 0.5431, 0.686], ["O", 0.2879, 0.0374, 0.7753], ["Al", 0.4005, 0.98, 0.7571], ["O", 0.7444, 0.8323, 0.8081], ["Al", 0.8122, 0.452, 0.8831], ["N", 0.5727, 0.116, 0.7398], ["O", 0.0066, 0.5033, 0.6672], ["Al", 0.8253, 0.4998, 0.942], ["N", 0.5052, 0.6574, 0.905], ["Hf", 0.1302, 0.1368, 0.8653], ["O", 0.9284, 0.2926, 0.7447], ["O", 0.1237, 0.9777, 0.8275], ["Al", 0.5366, 0.6941, 0.8638], ["Al", 0.8207, 0.82, 0.9475], ["O", 0.1413, 0.8251, 0.6664], ["O", 0.3466, 0.6791, 0.9619], ["Hf", 0.213, 0.6559, 0.7574], ["Hf", 0.8789, 0.6304, 0.7534], ["O", 0.3564, 0.8319, 0.7829], ["O", 0.9982, 0.989, 0.6656], ["N", 0.1698, 0.0023, 0.8954], ["O", 0.6816, 0.4673, 0.9106], ["Hf", 0.9177, 0.818, 0.8167], ["O", 0.6828, 0.3599, 0.8542], ["O", 0.2115, 0.4724, 0.8569], ["O", 0.3033, 0.2928, 0.9027], ["O", 0.8578, 0.0684, 0.7831], ["O", 0.4422, 0.3262, 0.727], ["Hf", 0.4568, 0.5283, 0.7503], ["Hf", 0.6785, 0.6904, 0.6918], ["O", 0.4931, 0.5248, 0.6666], ["O", 0.1386, 0.5504, 0.7165], ["O", 0.1471, 0.3046, 0.9608], ["O", 0.5092, 0.0147, 0.6686], ["Hf", 0.5172, 0.8862, 0.7008], ["Al", 0.9203, 0.3343, 0.8273], ["O", 0.5264, 0.5247, 0.8522], ["O", 0.4948, 0.4869, 0.9607], ["O", 0.1449, 0.1847, 0.7595]]}, "structure_after_r2scan": {"lattice_angstrom": [[9.228, 5.328, 0.0], [-9.228, 5.328, 0.0], [0.0, 0.0, 43.537]], "sites_fractional": [["Si", 0.9995, 0.503, 0.6292], ["Si", 0.1635, 0.8359, 0.6286], ["Si", 0.0002, 0.0009, 0.6282], ["Si", 0.1686, 0.3416, 0.6289], ["Si", 0.3322, 0.6781, 0.6303], ["Si", 0.3335, 0.1732, 0.6313], ["Si", 0.4983, 0.5057, 0.6285], ["Si", 0.6671, 0.8411, 0.6297], ["Si", 0.5017, 0.0061, 0.6311], ["Si", 0.6665, 0.3372, 0.6312], ["Si", 0.8335, 0.6704, 0.6283], ["Si", 0.8353, 0.1707, 0.63], ["C", 0.1644, 0.6704, 0.6145], ["C", 0.3334, 0.005, 0.6168], ["C", 0.1671, 0.1719, 0.6159], ["C", 0.3333, 0.5075, 0.6149], ["C", 0.5005, 0.84, 0.6152], ["C", 0.5002, 0.3378, 0.6161], ["C", 0.6663, 0.6712, 0.615], ["C", 0.8351, 0.0051, 0.6149], ["C", 0.6682, 0.1713, 0.6163], ["C", 0.8326, 0.5023, 0.6156], ["C", 0.9996, 0.8359, 0.6138], ["C", 0.0001, 0.3368, 0.6152], ["Si", 0.1663, 0.6671, 0.5715], ["Si", 0.3336, 0.0009, 0.5724], ["Si", 0.167, 0.1677, 0.5719], ["Si", 0.3333, 0.5016, 0.5716], ["Si", 0.5, 0.8345, 0.572], ["Si", 0.5, 0.3338, 0.5722], ["Si", 0.6664, 0.6674, 0.5716], ["Si", 0.8334, 0.0009, 0.5716], ["Si", 0.6669, 0.1672, 0.5723], ["Si", 0.833, 0.5, 0.5719], ["Si", 0.9998, 0.8334, 0.571], ["Si", 0.9998, 0.3336, 0.5717], ["C", 0.1667, 0.5, 0.5573], ["C", 0.3333, 0.8333, 0.5573], ["C", 0.1667, 1.0, 0.5573], ["C", 0.3333, 0.3333, 0.5573], ["C", 0.5, 0.6667, 0.5573], ["C", 0.5, 0.1667, 0.5573], ["C", 0.6667, 0.5, 0.5573], ["C", 0.8333, 0.8333, 0.5573], ["C", 0.6667, 1.0, 0.5573], ["C", 0.8333, 0.3333, 0.5573], ["C", 0.0, 0.6667, 0.5573], ["C", 0.0, 0.1667, 0.5573], ["Si", 0.1667, 0.5, 0.5138], ["Si", 0.3333, 0.8333, 0.5138], ["Si", 0.1667, 1.0, 0.5138], ["Si", 0.3333, 0.3333, 0.5138], ["Si", 0.5, 0.6667, 0.5138], ["Si", 0.5, 0.1667, 0.5138], ["Si", 0.6667, 0.5, 0.5138], ["Si", 0.8333, 0.8333, 0.5138], ["Si", 0.6667, 1.0, 0.5138], ["Si", 0.8333, 0.3333, 0.5138], ["Si", 0.0, 0.6667, 0.5138], ["Si", 0.0, 0.1667, 0.5138], ["C", 0.1667, 0.6667, 0.4993], ["C", 0.3333, 0.0, 0.4993], ["C", 0.1667, 0.1667, 0.4993], ["C", 0.3333, 0.5, 0.4993], ["C", 0.5, 0.8333, 0.4993], ["C", 0.5, 0.3333, 0.4993], ["C", 0.6667, 0.6667, 0.4993], ["C", 0.8333, 0.0, 0.4993], ["C", 0.6667, 0.1667, 0.4993], ["C", 0.8333, 0.5, 0.4993], ["C", 0.0, 0.8333, 0.4993], ["C", 0.0, 0.3333, 0.4993], ["Si", 0.1667, 0.6667, 0.4559], ["Si", 0.3333, 0.0, 0.4559], ["Si", 0.1667, 0.1667, 0.4559], ["Si", 0.3333, 0.5, 0.4559], ["Si", 0.5, 0.8333, 0.4559], ["Si", 0.5, 0.3333, 0.4559], ["Si", 0.6667, 0.6667, 0.4559], ["Si", 0.8333, 0.0, 0.4559], ["Si", 0.6667, 0.1667, 0.4559], ["Si", 0.8333, 0.5, 0.4559], ["Si", 0.0, 0.8333, 0.4559], ["Si", 0.0, 0.3333, 0.4559], ["C", 1.0, 0.5, 0.4416], ["C", 0.1667, 0.8333, 0.4416], ["C", 0.0, 0.0, 0.4416], ["C", 0.1667, 0.3333, 0.4416], ["C", 0.3333, 0.6667, 0.4416], ["C", 0.3333, 0.1667, 0.4416], ["C", 0.5, 0.5, 0.4416], ["C", 0.6667, 0.8333, 0.4416], ["C", 0.5, 1.0, 0.4416], ["C", 0.6667, 0.3333, 0.4416], ["C", 0.8333, 0.6667, 0.4416], ["C", 0.8333, 0.1667, 0.4416], ["Si", 1.0, 0.5, 0.3981], ["Si", 0.1667, 0.8333, 0.3981], ["Si", 0.0, 0.0, 0.3981], ["Si", 0.1667, 0.3333, 0.3981], ["Si", 0.3333, 0.6667, 0.3981], ["Si", 0.3333, 0.1667, 0.3981], ["Si", 0.5, 0.5, 0.3981], ["Si", 0.6667, 0.8333, 0.3981], ["Si", 0.5, 1.0, 0.3981], ["Si", 0.6667, 0.3333, 0.3981], ["Si", 0.8333, 0.6667, 0.3981], ["Si", 0.8333, 0.1667, 0.3981], ["C", 0.1667, 0.6667, 0.3836], ["C", 0.3333, 0.0, 0.3836], ["C", 0.1667, 0.1667, 0.3836], ["C", 0.3333, 0.5, 0.3836], ["C", 0.5, 0.8333, 0.3836], ["C", 0.5, 0.3333, 0.3836], ["C", 0.6667, 0.6667, 0.3836], ["C", 0.8333, 0.0, 0.3836], ["C", 0.6667, 0.1667, 0.3836], ["C", 0.8333, 0.5, 0.3836], ["C", 0.0, 0.8333, 0.3836], ["C", 0.0, 0.3333, 0.3836], ["H", 0.1667, 0.6667, 0.3591], ["H", 0.3333, 0.0, 0.3591], ["H", 0.1667, 0.1667, 0.3591], ["H", 0.3333, 0.5, 0.3591], ["H", 0.5, 0.8333, 0.3591], ["H", 0.5, 0.3333, 0.3591], ["H", 0.6667, 0.6667, 0.3591], ["H", 0.8333, 0.0, 0.3591], ["H", 0.6667, 0.1667, 0.3591], ["H", 0.8333, 0.5, 0.3591], ["H", 0.0, 0.8333, 0.3591], ["H", 0.0, 0.3333, 0.3591], ["Si", 0.0015, 0.4973, 0.9991], ["Si", 0.1675, 0.8253, 0.9979], ["Si", 0.9974, 0.9924, 0.0011], ["Si", 0.1636, 0.3254, 0.9994], ["Si", 0.3354, 0.6635, 0.0001], ["Si", 0.332, 0.1602, 0.9997], ["Si", 0.4983, 0.492, 0.998], ["Si", 0.6629, 0.8264, 0.001], ["Si", 0.5013, 0.9983, 0.0002], ["Si", 0.6678, 0.3284, 1.0], ["Si", 0.8318, 0.66, 0.0015], ["Si", 0.8336, 0.166, 0.9993], ["C", 0.1685, 0.6625, 0.0145], ["C", 0.3323, 0.9945, 0.0136], ["C", 0.1647, 0.1606, 0.0142], ["C", 0.3325, 0.494, 0.013], ["C", 0.5001, 0.8305, 0.0145], ["C", 0.4996, 0.328, 0.0135], ["C", 0.6644, 0.6605, 0.0144], ["C", 0.8314, 0.9964, 0.0137], ["C", 0.6675, 0.1636, 0.0147], ["C", 0.8332, 0.4958, 0.0146], ["C", 0.0006, 0.8277, 0.0141], ["C", 0.0003, 0.3297, 0.0141], ["Si", 0.167, 0.666, 0.0575], ["Si", 0.3329, 0.9987, 0.0573], ["Si", 0.1661, 0.1656, 0.0577], ["Si", 0.3328, 0.4986, 0.0571], ["Si", 0.4999, 0.833, 0.0579], ["Si", 0.5, 0.3325, 0.0573], ["Si", 0.6657, 0.665, 0.0578], ["Si", 0.8328, 0.9998, 0.0576], ["Si", 0.6669, 0.1664, 0.0578], ["Si", 0.8333, 0.4993, 0.0578], ["Si", 0.0006, 0.8323, 0.0577], ["Si", 0.0002, 0.333, 0.0575], ["C", 0.1667, 0.5, 0.0722], ["C", 0.3333, 0.8333, 0.0722], ["C", 0.1667, 1.0, 0.0722], ["C", 0.3333, 0.3333, 0.0722], ["C", 0.5, 0.6667, 0.0722], ["C", 0.5, 0.1667, 0.0722], ["C", 0.6667, 0.5, 0.0722], ["C", 0.8333, 0.8333, 0.0722], ["C", 0.6667, 1.0, 0.0722], ["C", 0.8333, 0.3333, 0.0722], ["C", 0.0, 0.6667, 0.0722], ["C", 0.0, 0.1667, 0.0722], ["Si", 0.1667, 0.5, 0.1157], ["Si", 0.3333, 0.8333, 0.1157], ["Si", 0.1667, 1.0, 0.1157], ["Si", 0.3333, 0.3333, 0.1157], ["Si", 0.5, 0.6667, 0.1157], ["Si", 0.5, 0.1667, 0.1157], ["Si", 0.6667, 0.5, 0.1157], ["Si", 0.8333, 0.8333, 0.1157], ["Si", 0.6667, 1.0, 0.1157], ["Si", 0.8333, 0.3333, 0.1157], ["Si", 0.0, 0.6667, 0.1157], ["Si", 0.0, 0.1667, 0.1157], ["C", 0.1667, 0.6667, 0.1302], ["C", 0.3333, 0.0, 0.1302], ["C", 0.1667, 0.1667, 0.1302], ["C", 0.3333, 0.5, 0.1302], ["C", 0.5, 0.8333, 0.1302], ["C", 0.5, 0.3333, 0.1302], ["C", 0.6667, 0.6667, 0.1302], ["C", 0.8333, 0.0, 0.1302], ["C", 0.6667, 0.1667, 0.1302], ["C", 0.8333, 0.5, 0.1302], ["C", 0.0, 0.8333, 0.1302], ["C", 0.0, 0.3333, 0.1302], ["Si", 0.1667, 0.6667, 0.1735], ["Si", 0.3333, 0.0, 0.1735], ["Si", 0.1667, 0.1667, 0.1735], ["Si", 0.3333, 0.5, 0.1735], ["Si", 0.5, 0.8333, 0.1735], ["Si", 0.5, 0.3333, 0.1735], ["Si", 0.6667, 0.6667, 0.1735], ["Si", 0.8333, 0.0, 0.1735], ["Si", 0.6667, 0.1667, 0.1735], ["Si", 0.8333, 0.5, 0.1735], ["Si", 0.0, 0.8333, 0.1735], ["Si", 0.0, 0.3333, 0.1735], ["C", 1.0, 0.5, 0.1878], ["C", 0.1667, 0.8333, 0.1878], ["C", 0.0, 0.0, 0.1878], ["C", 0.1667, 0.3333, 0.1878], ["C", 0.3333, 0.6667, 0.1878], ["C", 0.3333, 0.1667, 0.1878], ["C", 0.5, 0.5, 0.1878], ["C", 0.6667, 0.8333, 0.1878], ["C", 0.5, 1.0, 0.1878], ["C", 0.6667, 0.3333, 0.1878], ["C", 0.8333, 0.6667, 0.1878], ["C", 0.8333, 0.1667, 0.1878], ["Si", 1.0, 0.5, 0.2313], ["Si", 0.1667, 0.8333, 0.2313], ["Si", 0.0, 0.0, 0.2313], ["Si", 0.1667, 0.3333, 0.2313], ["Si", 0.3333, 0.6667, 0.2313], ["Si", 0.3333, 0.1667, 0.2313], ["Si", 0.5, 0.5, 0.2313], ["Si", 0.6667, 0.8333, 0.2313], ["Si", 0.5, 1.0, 0.2313], ["Si", 0.6667, 0.3333, 0.2313], ["Si", 0.8333, 0.6667, 0.2313], ["Si", 0.8333, 0.1667, 0.2313], ["C", 0.1667, 0.6667, 0.2458], ["C", 0.3333, 0.0, 0.2458], ["C", 0.1667, 0.1667, 0.2458], ["C", 0.3333, 0.5, 0.2458], ["C", 0.5, 0.8333, 0.2458], ["C", 0.5, 0.3333, 0.2458], ["C", 0.6667, 0.6667, 0.2458], ["C", 0.8333, 0.0, 0.2458], ["C", 0.6667, 0.1667, 0.2458], ["C", 0.8333, 0.5, 0.2458], ["C", 0.0, 0.8333, 0.2458], ["C", 0.0, 0.3333, 0.2458], ["H", 0.1667, 0.6667, 0.2704], ["H", 0.3333, 0.0, 0.2704], ["H", 0.1667, 0.1667, 0.2704], ["H", 0.3333, 0.5, 0.2704], ["H", 0.5, 0.8333, 0.2704], ["H", 0.5, 0.3333, 0.2704], ["H", 0.6667, 0.6667, 0.2704], ["H", 0.8333, 0.0, 0.2704], ["H", 0.6667, 0.1667, 0.2704], ["H", 0.8333, 0.5, 0.2704], ["H", 0.0, 0.8333, 0.2704], ["H", 0.0, 0.3333, 0.2704], ["O", 0.9608, 0.4581, 0.8565], ["O", 0.1644, 0.7407, 0.8707], ["Al", 0.7498, 0.2442, 0.7597], ["O", 0.854, 0.8369, 0.9084], ["Hf", 0.6534, 0.1352, 0.9303], ["O", 0.752, 0.3917, 0.7363], ["O", 0.9425, 0.6047, 0.9093], ["Al", 0.0134, 0.2189, 0.7719], ["O", 0.718, 0.9659, 0.7224], ["O", 0.6788, 0.612, 0.7362], ["Hf", 0.009, 0.3274, 0.9304], ["N", 0.3229, 0.6888, 0.6696], ["O", 0.5049, 0.2268, 0.8108], ["O", 0.0146, 0.6996, 0.7145], ["Hf", 0.2959, 0.441, 0.8195], ["O", 0.6036, 0.9735, 0.8134], ["O", 0.4859, 0.6685, 0.7124], ["O", 0.0172, 0.1596, 0.7069], ["N", 0.0029, 0.5039, 0.9601], ["Al", 0.8174, 0.976, 0.8906], ["Al", 0.0219, 0.8532, 0.6934], ["O", 0.5419, 0.102, 0.8899], ["O", 0.3571, 0.8139, 0.9163], ["Hf", 0.4953, 0.4633, 0.9152], ["Hf", 0.6014, 0.1406, 0.8386], ["O", 0.785, 0.5844, 0.7961], ["Al", 0.769, 0.9834, 0.829], ["O", 0.8266, 0.3217, 0.9113], ["O", 0.3262, 0.8289, 0.7259], ["Hf", 0.0038, 0.3372, 0.6997], ["O", 0.777, 0.284, 0.7992], ["O", 0.8094, 0.1572, 0.8468], ["O", 0.3802, 0.0034, 0.8416], ["O", 0.8602, 0.6695, 0.853], ["Al", 0.4912, 0.7965, 0.8006], ["O", 0.8375, 0.1799, 0.9613], ["O", 0.1672, 0.8078, 0.9608], ["Al", 0.1451, 0.6733, 0.6887], ["O", 0.0652, 0.3257, 0.8062], ["N", 0.9549, 0.8374, 0.7684], ["Hf", 0.5788, 0.261, 0.7105], ["O", 0.8323, 0.6782, 0.6661], ["O", 0.6618, 0.811, 0.9626], ["O", 0.5574, 0.742, 0.7682], ["Al", 0.1377, 0.5585, 0.8726], ["O", 0.0308, 0.5956, 0.7746], ["Al", 0.5054, 0.787, 0.9308], ["O", 0.3168, 0.1533, 0.9624], ["O", 0.4292, 0.6695, 0.8302], ["Hf", 0.7726, 0.8717, 0.7591], ["O", 0.8525, 0.1731, 0.6685], ["Hf", 0.9899, 0.7775, 0.8863], ["Hf", 0.6183, 0.4451, 0.8222], ["Al", 0.189, 0.6673, 0.9415], ["O", 0.6859, 0.3321, 0.9622], ["O", 0.2741, 0.24, 0.8311], ["O", 0.1816, 0.3645, 0.6675], ["Hf", 0.2311, 0.2097, 0.7061], ["O", 0.6781, 0.9695, 0.9175], ["O", 0.3321, 0.1853, 0.669], ["Al", 0.3102, 0.0911, 0.8155], ["O", 0.6712, 0.8701, 0.8629], ["N", 0.6768, 0.8564, 0.669], ["O", 0.8252, 0.6582, 0.9625], ["Hf", 0.1643, 0.1303, 0.933], ["N", 0.0039, 0.152, 0.9043], ["O", 0.9274, 0.9913, 0.8527], ["O", 0.2869, 0.5248, 0.775], ["O", 0.5175, 0.0079, 0.9628], ["Al", 0.8532, 0.0043, 0.6905], ["O", 0.2844, 0.4147, 0.7191], ["Al", 0.1255, 0.0002, 0.7579], ["O", 0.4711, 0.4504, 0.792], ["Hf", 0.3285, 0.9379, 0.8855], ["O", 0.1605, 0.9992, 0.7178], ["O", 0.1484, 0.5256, 0.912], ["O", 0.6635, 0.3357, 0.6686], ["O", 0.8655, 0.8557, 0.7118], ["O", 0.982, 0.9725, 0.9625], ["Al", 0.3401, 0.5385, 0.687], ["O", 0.2857, 0.0253, 0.7756], ["Al", 0.3977, 0.9686, 0.757], ["O", 0.7494, 0.8237, 0.8088], ["Al", 0.8142, 0.446, 0.8828], ["N", 0.5699, 0.1023, 0.7393], ["O", 0.0075, 0.5007, 0.6672], ["Al", 0.828, 0.4962, 0.942], ["N", 0.5073, 0.6504, 0.9055], ["Hf", 0.1325, 0.133, 0.8659], ["O", 0.9274, 0.2843, 0.7447], ["O", 0.1231, 0.9656, 0.8283], ["Al", 0.5386, 0.6839, 0.8641], ["Al", 0.8201, 0.8147, 0.9473], ["O", 0.1414, 0.8202, 0.6665], ["O", 0.3458, 0.6756, 0.9622], ["Hf", 0.2129, 0.6455, 0.757], ["Hf", 0.8787, 0.6181, 0.7531], ["O", 0.3563, 0.8206, 0.7827], ["O", 0.9966, 0.9843, 0.6658], ["N", 0.17, 0.9944, 0.8957], ["O", 0.6834, 0.4609, 0.9106], ["Hf", 0.9197, 0.8053, 0.8162], ["O", 0.6857, 0.3506, 0.8541], ["O", 0.2099, 0.4557, 0.8574], ["O", 0.3032, 0.2841, 0.9034], ["O", 0.8588, 0.0583, 0.7832], ["O", 0.4409, 0.3111, 0.7276], ["Hf", 0.4587, 0.5187, 0.7507], ["Hf", 0.6772, 0.6841, 0.692], ["O", 0.4921, 0.5218, 0.6668], ["O", 0.1434, 0.5421, 0.7158], ["O", 0.1469, 0.3008, 0.9612], ["O", 0.5096, 0.0132, 0.6691], ["Hf", 0.5184, 0.882, 0.7009], ["Al", 0.9183, 0.3242, 0.827], ["O", 0.5306, 0.5148, 0.8535], ["O", 0.4964, 0.4835, 0.9607], ["O", 0.1436, 0.1747, 0.7594]]}, "definitions": "The barrier for holes is the channel's valence edge less the insulator's, and that for electrons is the insulator's conduction edge less the channel's. By our own rule, the glass's valence edge passes over one filled level for every 20 anions, which in oxides usually puts it 0.2 to 0.7 eV under the highest, and with nitrogen can put it further. Its conduction edge passes over up to as many empty levels that are spread over fewer than ten atoms.", "run_times": ["r²SCAN and HSE06 on the channel's crystal (8 atoms): 8 s on 16 vCPUs (Intel Xeon).", "melt, quench and vibrations of the glass with PET-MAD, 6 runs (112 atoms): 1,191 to 1,265 s each on 4 vCPUs (Intel Xeon).", "r²SCAN relaxation of the glass in the DFT code, 6 runs (112 atoms): 150 to 450 s each on 16 vCPUs (AMD EPYC).", "levels of the glass in the DFT code, once with HSE06 and twice with dielectric-dependent PBE0, 6 runs (112 atoms): 351 to 1,227 s each on 16 vCPUs (AMD EPYC, Intel Xeon).", "melt and quench of the insulator on the channel with PET-MAD, 10 runs (286 atoms): 765 to 1,638 s each on 16 vCPUs (AMD EPYC, Intel Xeon).", "r²SCAN relaxation of the stack in the DFT code, 10 runs (382 atoms): 304 to 723 s each on 16 vCPUs (Intel Xeon)."]}